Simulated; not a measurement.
{"formula": "AuF5", "space_group": "C2/c", "property": "band gap", "method": {"name": "HSE06, without phonons or spin–orbit coupling", "program": "dft", "known_error": "In our tests HSE06 left no gap in two magnets that are measured to have one of about 1 eV or more."}, "notes": ["The calculation keeps the crystal's symmetry, so it could miss a gap that needs orbitals or charges to order, or atoms to pair.", "The remaining notes are on the crystal's structure and ground state.", "Without a U, r²SCAN+rVV10 can turn an insulating oxide or halide with moments into a metal.", "r²SCAN+rVV10 can give a metal moments that are too large, or that the real one lacks, and can choose the wrong order."], "caution": "The crystal's structure or ground state is in some doubt; see the notes after the results.", "values": {"band_gap_eV": 0.0}, "structure": {"cell": {"a": 7.386, "b": 6.37, "c": 7.999, "beta": 119.98}, "sites": [["Au", "4a", 0, 0, 0], ["F", "4e", 0, 0.0533, 0.25], ["F", "8f", 0.0613, 0.2855, -0.0153], ["F", "8f", 0.2117, 0.4342, 0.3592]], "relaxed_in": "r²SCAN+rVV10", "starting_structure": "a calculated one from the Alexandria database"}, "ground_state": {"method": "r²SCAN+rVV10", "program": "dft", "energy_above_hull_meV_per_atom": 85, "band_gap_eV": 0.0, "band_gap_with_spin_orbit_eV": 0.0, "magnetic_order": "ferromagnetic", "kind_of_order_is_decided_in_this_method": false}, "notes_on_the_results": {"notes": ["Neither spin has a gap at the Fermi level in HSE06.", "The remaining notes are on the crystal's structure and ground state.", "The crystal lies 85 meV per atom above another structure of this formula, one built by analogy with a form of PtF₅, in space group P2_1/c.", "Another structure of this formula, a measured one (COD 1510145) in space group Pnma, lies 74 meV per atom below the crystal.", "The magnetic order is undecided, since the lowest states are too close to rank with confidence.", "Spin–orbit coupling takes the ground state's density of states at the Fermi level from 0.47 to 0.59 per eV per atom."]}, "run_times": {"this_property": ["HSE06 single point with band energies (12 atoms, 128 k-points, bands at 4 k-points, spin-polarised): 82 s on 16 vCPUs (AMD EPYC)."]}}